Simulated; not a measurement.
{"formula": "SrCa8Bi6", "space_group": "R-3", "property": "effective masses", "method": {"name": "r²SCAN+rVV10 without spin–orbit coupling or phonons, as the bare bands' conductivity masses, averaged over each edge's carriers at 300 K", "program": "The DFT code and BoltzTraP2 26.3.1", "known_error": "Without spin–orbit coupling, masses in compounds of Tl, Pb, Bi, Po or At can be far off, and in our tests on two lead chalcogenides were about four times the measured ones or more."}, "notes": ["A carrier's mass is the harmonic mean over directions.", "The distance to the next band is the least at one k-point, among the states within 0.1 eV of the edge.", "Spin–orbit coupling on its heavy atoms can change the masses markedly.", "Coordinates of k are in the reciprocal axes of the conventional cell.", "The remaining notes are on the crystal's structure and ground state.", "Without spin–orbit coupling, the gap in r²SCAN+rVV10 of a compound of Pb, Bi or Po can be far wider than the real one, as it is in PbTe and Bi₂Te₃.", "With spin–orbit coupling a gap in r²SCAN+rVV10 is usually too narrow, so it needn't be nearer the real one than the gap without."], "caution": "Some of these results are doubtful; see the notes after them.", "structure": {"cell": {"a": 8.983, "c": 23.158}, "sites": [["Sr", "3a", 0, 0, 0], ["Ca", "6c", 0, 0, 0.3331], ["Ca", "18f", 0.0012, 0.3319, 0.1153], ["Bi", "18f", 0.0009, 0.3382, 0.9248]], "relaxed_in": "r²SCAN+rVV10", "starting_structure": "a calculated one from the Open Quantum Materials Database"}, "values": {"electron_mass_mₑ": 0.71, "electron_masses_by_direction_mₑ": {"in the ab plane": 0.67, "along c": 0.81}, "electron_density_of_states_mass_mₑ": 1.8, "effective_density_of_conduction_states_at_300_K_per_cm3": 6.2e+19, "conduction_bottom_at": "zone-boundary point k = (0, 0.5, 1)", "distance_to_the_next_conduction_band_eV": 0.08, "hole_mass_mₑ": 0.39, "hole_masses_by_direction_mₑ": {"in the ab plane": 1.6, "along c": 0.16}, "hole_density_of_states_mass_mₑ": 0.73, "effective_density_of_valence_states_at_300_K_per_cm3": 1.6e+19, "valence_top_at": "Γ", "distance_to_the_next_valence_band_eV": 0.44}, "ground_state": {"method": "r²SCAN+rVV10", "program": "dft", "energy_above_hull_meV_per_atom": 22, "magnetic_order": "none"}, "notes_on_the_results": {"notes": ["HSE06 puts the conduction bottom at Γ, so the electrons' masses may differ from these."]}, "run_times": {"this_property": ["r²SCAN+rVV10 single point with band energies, 6 runs (15 atoms, 16 k-points): from 8 s (bands at 19 k-points) to 47 s (bands at 320 k-points) on 16 vCPUs (AMD EPYC), summing to 3.5 min.", "BoltzTraP2, band interpolation and Boltzmann transport (15 atoms, 5 bands, 667 irreducible k-points): 12 s on 4 vCPUs (Intel Xeon).", "Together these used 56 vCPU-minutes."]}}